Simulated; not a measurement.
{"formula": "CaGeO3", "space_group": "I4_1/a", "property": "point defect", "of": {"defect": "interstitial Ge"}, "method": {"name": "DD-RSH-CAM supercell at one k-point, with the atoms held where r²SCAN left them after a search in PBEsol, and corrected for its size", "program": "VASP 6.6.1, with our DFT code for the band gap and the permittivities, and pydefect 0.10.1 for the correction"}, "notes": ["Charges from +4 to 0 were calculated, in a supercell of 80 atoms whose images lie 10.8 Å apart. There, at one mean-value k-point, away from Γ, VASP relaxed 19 defect structures with PBEsol, and then, with r²SCAN, the best at each charge that the defect held. A relaxation stops, often at its first step in the second functional, once it is predicted to gain under 4 meV more in the first or 8 meV in the second, and that gain is counted. One that runs out of steps may have up to 50 meV left. The size correction (after Kumagai and Oba) uses a static permittivity of 10.0 to 10.4 by axis.", "Only its likeliest places were calculated, so a lower one may have been missed. Only the nearest neighbours are listed, so longer bonds may be left out.", "In our tests on nine oxides of Zn, Cd or main-group metals, DD-RSH-CAM's gap was always wider than the measured one, by 0.7 eV on average. So this gap may be too wide, and levels may lie nearer one edge or both than is given.", "The remaining notes are on the crystal's structure and ground state.", "The measured crystal that matches it was made under high pressure, and may be only metastable at normal pressure.", "The gap in r²SCAN is typically 20 to 30% too narrow, by our tests."], "caution": "Some of these results are doubtful; see the notes after them.", "structure": {"origin_choice": 2, "cell": {"a": 12.519, "c": 12.363}, "sites": [["Ca", "8c", 0, 0, 0], ["Ca", "8e", 0, 0.25, 0.373], ["Ca", "16f", 0.1244, 0.0034, 0.2473], ["Ge", "4a", 0, 0.25, 0.125], ["Ge", "4b", 0, 0.25, 0.625], ["Ge", "8d", 0, 0, 0.5], ["Ge", "16f", 0.1266, 0.0148, 0.7429], ["O", "16f", 0.0305, 0.0666, 0.8292], ["O", "16f", 0.0406, 0.1468, 0.5346], ["O", "16f", 0.0423, 0.4569, 0.3606], ["O", "16f", 0.0677, 0.3332, 0.0331], ["O", "16f", 0.1391, 0.4739, 0.5563], ["O", "16f", 0.1717, 0.0384, 0.0503]], "relaxed_in": "r²SCAN", "starting_structure": "a measured one from the Crystallography Open Database"}, "values": {"host_band_gap_eV": 6.4, "stable_charges": [4, 2, 0], "further_charges_may_be_stable": true, "transition_levels": [{"charges": "+4/+2", "above_valence_band_eV": 3.82, "below_conduction_band_eV": 2.58}, {"charges": "+2/0", "above_valence_band_eV": 5.11, "below_conduction_band_eV": 1.29}]}, "ground_state": {"method": "r²SCAN", "program": "our DFT code", "energy_above_hull_meV_per_atom": 0, "magnetic_order": "none"}, "notes_on_the_results": {"notes": ["VASP then ran DD-RSH-CAM on five of the defect's structures and on the perfect cell, with the atoms held. Those are the states that were stable in r²SCAN or might become so, and the hybrid hasn't tested any other charge. The valence-band top is the perfect cell's highest level, moved by r²SCAN's step from its k-point to the true top, and the gap of 6.4 eV is DD-RSH-CAM's by our DFT code. DD-RSH-CAM's share of exact exchange falls from 100% at short range to 29% at long range, which is the inverse of the crystal's electronic permittivity, and is half way between at 0.3 Å.", "As the Fermi level rises through the gap, the defect's charge goes from +4 to +2, then 0. (+4/+2) lies 3.82 eV above the valence-band top and 2.58 eV below the conduction-band bottom. It takes more than one electron at once (negative U), and there the charge +3 lies 0.60 eV higher. (+2/0) lies 5.11 eV above the valence-band top and 1.29 eV below the conduction-band bottom. It takes more than one electron at once (negative U), and there the charge +1 lies 0.47 eV higher. No negative state was found to be stable in the gap.", "Counting from the valence-band top, the study from r²SCAN's energies, in HSE06's gap of 4.6 eV, has (+4/+2) at 2.30 eV; (+2/0) at 3.70 eV. That puts (+4/+2) 2.28 eV and (+2/0) 0.87 eV below HSE06's conduction-band bottom.", "At a charge of +2, it has 3 O at 1.76 to 2.13 Å, and one Ge atom has moved 1.4 Å away from it. At a charge of 0, it has 2 O at 1.80 to 1.86 Å, and one Ge atom has moved 1.0 Å away from it. At a charge of +4, it has 4 O at 1.70 to 1.86 Å, and one Ge atom has moved 1.3 Å away from it.", "At a charge of +2, DD-RSH-CAM leaves a force of 1.2 eV/Å, net of any in the perfect cell, on an atom, so that state might gain up to some tenths of an eV by relaxing.", "No run was made at a negative charge, since the search stops where PBEsol shows no level of the defect's own for more electrons, so such a state isn't ruled out."], "on_the_method": {"known_error": "This sort of defect wasn't checked systematically, but donors' levels deeper than 0.1 eV were 0.4 eV from measured ones on average, and anion vacancies' 0.2 eV."}}, "run_times": {"this_property": ["Our DFT code, r²SCAN DFPT permittivity and Born charges with their ground state (80 atoms, 16 k-points, further k-points of its own for the field's response): 51 s on 16 vCPUs (AMD EPYC).", "Our DFT code, RPA@r²SCAN dielectric matrix at one q-point with its ground state (80 atoms, 1 k-point, 4,042 empty bands, 100 eV screening cutoff): 6.8 min on 16 vCPUs (AMD EPYC).", "Our DFT code, DD-RSH-CAM single point (80 atoms, 4 k-points): 4.2 min on 32 vCPUs (AMD EPYC).", "Our DFT code, r²SCAN single point (80 atoms, 16 k-points): 16 s on 16 vCPUs (AMD EPYC).", "Our DFT code, HSE06 single point (80 atoms, 4 k-points): 3.2 min on 32 vCPUs (AMD EPYC).", "Our DFT code, r²SCAN single point with band energies (80 atoms, 3×3×3 k-mesh, bands at 4 k-points): 24 s on 16 vCPUs (AMD EPYC).", "Our DFT code, r²SCAN DFPT Γ-point phonons, permittivity and Born charges with their ground state (80 atoms, 16 k-points, further k-points of its own for the field's response): 5.7 min on 16 vCPUs (AMD EPYC).", "pydefect, finite-size charge corrections, 22 runs: 2 to 3 s each on 4 vCPUs, summing to 45 s.", "Its runs, timed or not, include those on the perfect crystal, and the semilocal search for the defect's structures."]}}